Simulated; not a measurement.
{"formula": "Tl2MnF5", "space_group": "P4/mmm", "property": "refractive index and optical absorption", "method": {"name": "r²SCAN+U by independent particles, moved to HSE06's gap, without excitons, local fields, phonons or spin–orbit coupling", "program": "dft", "known_error": "We have no test on magnets, and in our tests on 54 other crystals with direct gaps over 1.2 eV, it missed the refractive index measured below the gap by 3% on average."}, "notes": ["In a magnet one shift for all transitions is crude, and those within an ion's own shell, which colour many such crystals, are missing. If p, d or f levels of Tl form a band edge, spin–orbit coupling mixes them, which can brighten a weak or forbidden transition, though not one that parity forbids, and can shrink the spread between polarisations.", "The onsets share the error of HSE06's gap. In our tests on 44 magnetic insulators of 3d metals, HSE06 missed the measured gap, mostly an edge of absorption, by 0.7 eV on average, and was usually too wide.", "The remaining notes are on the crystal's structure and ground state.", "In our tests on five chlorides and bromides, the gap in r²SCAN with a U was up to 1.5 eV too narrow. We have tested no fluoride, whose gap may be several eV too narrow.", "r²SCAN+U can choose the wrong magnetic order, or give one to a crystal that really has none."], "caution": "Some of these results are doubtful; see the notes after them.", "structure": {"cell": {"a": 5.994, "c": 4.171}, "sites": [["Tl", "2e", 0, 0.5, 0.5], ["Mn", "1a", 0, 0, 0], ["F", "1b", 0, 0, 0.5], ["F", "4j", 0.22, 0.22, 0]], "relaxed_in": "r²SCAN+U (U = 1.7 eV on Mn)", "starting_structure": "a calculated one from the Open Quantum Materials Database"}, "values": {"refractive_index_at_long_wavelengths": 1.68, "electronic_permittivity": 2.82, "refractive_index_at_589_nm": 1.7, "refractive_index_at_589_nm_by_polarisation": {"across c": 1.72, "along c": 1.68}, "birefringence_at_long_wavelengths": 0.037, "birefringence_at_589_nm": 0.04, "abbe_number": 41, "onset_of_direct_absorption_at_1_per_μm_eV": 5.06, "onset_above_band_gap_eV": 1.31, "onset_of_direct_absorption_at_10_per_μm_eV": 6.52, "direct_absorption_at_589_nm_per_μm": 0, "efficiency_of_an_ideal_solar_cell_0.5_μm_thick_by_direct_absorption_percent": 0.0}, "ground_state": {"method": "r²SCAN+U", "program": "dft", "energy_above_hull_meV_per_atom": 7, "magnetic_order": "antiferromagnetic"}, "notes_on_the_results": {"notes": ["Every transition is moved up by 1.71 eV, which makes the least direct gap 3.94 eV, as in HSE06. The band gap in HSE06 is 3.75 eV, and without phonons nothing is absorbed between the two.", "The transition across r²SCAN+U's least direct gap is forbidden or nearly so: its Kane energy 2|p|²/m is under 0.01 eV. The first transition at that point whose mean Kane energy is 1 eV or more lies 2.48 eV higher.", "Direct absorption that is under 1 per μm, but can still matter in a thick piece, begins at the least direct gap of 3.94 eV.", "Some polarisation reaches 1 per μm at 5.05 eV, but from 5.14 to 6.02 eV none does, and only at 6.27 eV do they all. By axis, it is first reached at 5.05 eV across c and 6.17 eV along c. In between, the strongest absorption falls back to 0.05 per μm, at 5.40 eV.", "Up to 11 eV, the mean ε₂, smoothed by 0.1 eV, has peaks of 4.6 at 7.9 eV, 4.9 at 9.0 eV and 3.9 at 10.4 eV.", "A weaker band lies below the main absorption, and the onset at 1 per μm may be either's."]}, "run_times": {"this_property": ["HSE06 single point with band energies (16 atoms, 3×3×3 k-mesh, bands at 5 k-points, spin-polarised): 21 s on 16 vCPUs (Intel Xeon).", "r²SCAN+U single point with independent-particle optics (16 atoms, 5×5×5 k-mesh, 145 bands, k·p interpolation between the k-points, spin-polarised): 3.0 min on 4 vCPUs (Intel Xeon).", "r²SCAN+U single point with independent-particle optics (16 atoms, 5×5×5 k-mesh, 1 k-point for the optics, 36 empty bands, spin-polarised): 47 s on 4 vCPUs (Intel Xeon).", "Together these used 21 vCPU-minutes."]}}